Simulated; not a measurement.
{"property": "capture of carriers at a defect's level", "host": "zinc-blende GaAs", "formula": "GaAs", "space_group": "F-43m", "defect": "a vacancy of As next to a vacancy of Ga", "symbol": "v_As–v_Ga", "level": "(+1/0)", "series": ["Capture at the levels of v_As–v_Ga in zinc-blende GaAs", "Capture at the (+1/0) level of v_As in zinc-blende GaAs, alone and with a neighbouring defect", "Capture at the (+1/0) level of v_Ga in zinc-blende GaAs, alone and with a neighbouring defect"], "method": "Every value is calculated by DFT, and not measured, in our plane-wave PAW DFT code. Each is under its method's name: the screened hybrid HSE06; DD-r²SCAN, which is r²SCAN with a share of 1/ε∞ = 0.086 of unscreened exact exchange; the middle-range hybrid HISS; or plain r²SCAN, whose gap is too narrow. The cell has 216 sites, on r²SCAN's lattice, with one mean-value k-point and smooth cutoffs centred on 300 eV (HSE06 and HISS) and 360 eV (DD-r²SCAN and r²SCAN). The defect's runs and the band edges take large frozen cores for As. Each charge's start came from a search of many sites, shapes and spins in r²SCAN and HSE06, on an earlier build. HSE06 relaxed those starts. To find two states that a downhill path joins, one charge's structure is then given the other charge and relaxed. Each method relaxed both states at those spins, and followed each along the line through the minima, with closed shells kept unpolarised. Lower electronic states were searched for at both minima's structures, and not at the other points. The points take a looser SCF tolerance than the default, which moved a test's energy by under 0.2 meV. Where the carrier leaves its orbital on the defect, the difference of the two curves is extended as a straight line. Levels have Kumagai and Oba's correction (Phys. Rev. B 89, 195205), and count from that method's own band edges. The ions beyond the cell are added, as a second vibration that a point charge displaces, to the relaxation energies, Huang–Rhys factors, light, barriers and cross-sections. Cross-sections follow Alkauskas, Yan and Van de Walle (Phys. Rev. B 90, 075202), on each method's anharmonic curves. All take HSE06's electron–phonon coupling with the bands within 26 meV of the edge, uncorrected for the cell's charge, and a point charge's Sommerfeld factor at HSE06's harmonic mean mass. That analysis is by our own code. There is no spin–orbit coupling, dispersion term, vibrational entropy or narrowing of the gap by vibrations.", "lab_check": {"result": "This kind missed most of the marks that were set before it was compared with measurements. Only its levels passed. The figures are HSE06's, mostly for Si, Ge and GaN, and no gate oxide or silicon nitride was checked.", "levels": "Passed in HSE06 and DD-r²SCAN, and missed in the other two. 55 of 57 were found, and missed by 0.13 eV on average (10% of the gap), and by up to 0.67. DD-r²SCAN's missed by 0.13, HISS's by 0.18 and r²SCAN's by 0.28. Differences within a host missed by 0.14 eV, which is 90% of their mean size, though those over 0.2 eV had the right sign in 93% of pairs. The only three in oxides (Ga₂O₃ and ZnO) were all about 0.4 eV too shallow (34 to 71% of their depth). HSE06's gaps of GaN and AlN are 8% too narrow, and the other hybrids' 5 to 16% too wide. Oxides' gaps may be further off.", "relaxation_energies": "Missed. 20 were too large by 0.17 eV on average (53% of the measured mean), as an offset and not a factor, and the other hybrids' were larger still. In GaN about 0.07 eV of that comes from how the measured ones are defined. Changes within a host were good to 28%, and those over 0.1 eV had the right sign in 96% of pairs. Ten phonon energies were 37% too low, largely as they leave out the ions beyond the cell.", "light": "Missed. All 16 energies were too low, by 0.45 eV on average (17%; DD-r²SCAN's missed by 12% and HISS's by 11%) and by up to 1.3 in ZnO, though changes over 0.2 eV within a host all had the right sign. Ten widths in GaN were within 11% on average, but their order was unreliable.", "cross_sections": "Missed badly. 30 of 44 got a value. The 16 that release under three times their relaxation energy were off by a median factor of 10, and by up to 10⁵. The other 14 were off by a median factor of about 6,000, and by up to 10¹⁰ or more, nearly all too low, as were all 7 at attractive centres.", "barriers": "Missed. The cross-sections' own had a value for only 11, which missed by 0.02 eV on average, or as much as their size. Of the 16 classical barriers on the curves, 8 were under 0.1 eV, and the rest were 0.12 to 2.3 eV. So a high barrier or a small cross-section here doesn't show that the real capture is slow."}, "known_error": "A random sample, of 69 levels of 25 defects, was repeated in HSE06 in a cell about twice as large, at one k-point. In gaps over 2 eV the levels moved by 0.3% of the gap on average, the relaxation energies by 1.5% of their mean and the barriers by 5% of theirs. In narrower gaps those were 1.3%, 7% and 27%, the last mostly in a few cases. Cross-sections typically moved under twofold, but at worst by over 10⁵ (in Ge). By the later, fuller set of those repeats, about one in nine distances between the minima, and one in seven Huang–Rhys factors, moved by 10% or more. Searching 26 crossings in all coordinates changed their barriers by about 20% of their mean, and lowered 5 by over 0.1 eV. In a small cell, VASP's HSE06 repeated 172 sums of the two relaxation energies to 0.3% of their mean in the wider gaps, and to 0.5% in the narrower. In one more it ended in another electronic state, and was 55% higher. A barrier that rests on an extended curve is rough. Searching 61 defects again, with three times the random moves, found a lower state at 7 of their 183 stable charges (4%).", "definitions": "Q is the mass-weighted distance along the straight line from the higher charge's minimum (x = 0) to the lower's (x = 1). A charge's relaxation energy is its energy at the other's structure above its own minimum. Its phonon energy is from the cell's curvature along Q about that minimum, and its Huang–Rhys factor counts the phonons in its relaxation. A barrier on the curves is the least classical energy at which the two states meet, with the carrier at its band's edge. Tunnelling or a crossing off the line can make a real activation energy far lower, and a repulsive centre's field adds to it. Marcus's is (released − λ)²/4λ, for the mean relaxation energy λ, where the two are within twofold. A capture is inverted if it releases more than the final charge's relaxation energy. Light's energies are vertical ones, between the level and that band's edge. They're given where they lie in the gap and both charges keep the carrier on the defect, and don't show that it glows. A width is at half height, for a Gaussian. It takes one vibration along the line for all those in the cell, and so is narrower than they would give wherever soft and stiff ones both take part. A cross-section is for direct capture by many phonons alone, into one final structure, and is the coefficient over √(3kT/m), with the density-of-states mass. It leaves out capture through excited or hydrogen-like states, other vibrations, Auger capture and light, so a real one can be far larger. The carrier is taken to be in its band, though many oxides trap holes by themselves. A host's atom between the sites, with an empty site beside it, has sometimes just swung aside by about 1 Å, with its bonds whole. A small v is a vacancy.", "notes_with_values_in_HSE06_unless_they_name_another_method": ["Some of these results are doubtful; see the notes after them."], "band_gap_eV": {"HSE06": 1.35, "DD-r²SCAN": 1.35, "HISS": 1.72, "r²SCAN": 0.96}, "level_above_valence_band_eV": {"HSE06": 0.1, "DD-r²SCAN": 0.13, "HISS": 0.29, "r²SCAN": -0.01}, "distance_between_the_minima_u½Å": {"HSE06": 3.27, "DD-r²SCAN": 3.09, "HISS": 4.11, "r²SCAN": 2.07}, "longest_move_of_an_atom_Å": {"HSE06": 0.21, "DD-r²SCAN": 0.21, "HISS": 0.33, "r²SCAN": 0.09}, "part_of_each_relaxation_energy_from_ions_beyond_the_cell_eV": 0.01, "states": [{"charge": 1, "net_spin_μB": 1, "structure_in_HSE06": "A 4-fold site of Ga is empty. A 4-fold site of As is empty. The two empty sites are 2.45 Å apart.", "relaxation_is_a_rough_one_from_an_extended_curve_in": "HSE06, DD-r²SCAN and r²SCAN", "relaxation_energy_eV": {"HSE06": 0.13, "DD-r²SCAN": 0.12, "HISS": 0.23, "r²SCAN": 0.07}, "phonon_energy_meV": {"HSE06": 11, "DD-r²SCAN": 10, "HISS": 12, "r²SCAN": 11}, "Huang_Rhys_factor": {"HSE06": 12.0, "DD-r²SCAN": 10.0, "HISS": 18.0, "r²SCAN": 5.7}}, {"charge": 0, "net_spin_μB": 0, "structure_in_HSE06": "A 4-fold site of Ga is empty. A 4-fold site of As is empty. The two empty sites are 2.45 Å apart.", "relaxation_energy_eV": {"HSE06": 0.23, "DD-r²SCAN": 0.22, "HISS": 0.39, "r²SCAN": 0.1}, "phonon_energy_meV": {"HSE06": 13, "DD-r²SCAN": 13, "HISS": 14, "r²SCAN": 13}, "Huang_Rhys_factor": {"HSE06": 17.0, "DD-r²SCAN": 16.0, "HISS": 28.0, "r²SCAN": 7.2}}], "electron_capture": {"reaction": "v_As–v_Ga(+1) + e⁻ → v_As–v_Ga(0)", "centre": "attractive", "energy_released_eV": {"HSE06": 1.25, "DD-r²SCAN": 1.22, "HISS": 1.43, "r²SCAN": 0.96}, "barrier_rests_on_an_extended_curve_in": "HSE06, DD-r²SCAN, HISS and r²SCAN", "barrier_on_the_curves_eV": {"HSE06": 0.86, "DD-r²SCAN": 0.73, "HISS": "0.7 to 1.0, by where the extension begins", "r²SCAN": 1.12}, "Marcus's_barrier_eV": {"HSE06": 1.58, "DD-r²SCAN": 1.63, "HISS": 1.02, "r²SCAN": 2.16}, "emitted_light_eV": {"HSE06": 1.02, "DD-r²SCAN": 1.0, "HISS": 1.04, "r²SCAN": 0.86}, "its_width_at_0_K_eV": {"HSE06": 0.15, "DD-r²SCAN": 0.15, "HISS": 0.18, "r²SCAN": 0.1}, "absorbed_light_that_frees_the_carrier_eV": {"HISS": 1.66}, "doubts_on_the_cross_section": "In HSE06 the capture releases over three times its relaxation energy, where one vibration gives far too little, and other routes usually take over. An attractive centre often captures much faster through its hydrogen-like states.", "direct_multiphonon_cross_section_at_300_K_cm²": {"HSE06": "under 1e-24", "DD-r²SCAN": "under 1e-24", "r²SCAN": "under 1e-24"}, "in_HSE06": {"coupling_eV_per_u½Å": 0.0026, "coupling_taken_at": "v_As–v_Ga(+1)", "Sommerfeld_factor_at_300_K": 3.2}}, "hole_capture": {"reaction": "v_As–v_Ga(0) + h⁺ → v_As–v_Ga(+1)", "centre": "neutral", "energy_released_eV": {"HSE06": 0.1, "DD-r²SCAN": 0.13, "HISS": 0.29, "r²SCAN": -0.01}, "barrier_rests_on_an_extended_curve_in": "HSE06, DD-r²SCAN and HISS", "barrier_on_the_curves_eV": {"HSE06": 0.0, "DD-r²SCAN": 0.0, "HISS": 0.01, "r²SCAN": 0.02}, "Marcus's_barrier_eV": {"HSE06": 0.01, "DD-r²SCAN": 0.0, "HISS": 0.0, "r²SCAN": 0.03}, "emitted_light_eV": {"HISS": 0.06}, "absorbed_light_that_frees_the_carrier_eV": {"HSE06": 0.33, "DD-r²SCAN": 0.35, "HISS": 0.68, "r²SCAN": 0.1}, "doubts_on_the_cross_section": "A value over 7.3e-14 cm² passes what s-wave scattering allows at 300 K, so it only shows that the capture is very fast.", "direct_multiphonon_cross_section_at_300_K_cm²": {"HSE06": 9.7e-14, "DD-r²SCAN": 1.4e-13, "HISS": 2.1e-13, "r²SCAN": 7.9e-15}, "its_range_among_the_hybrids_in_decades": 0.3, "in_HSE06": {"coupling_eV_per_u½Å": 0.027, "coupling_taken_at": "v_As–v_Ga(+1)", "Sommerfeld_factor_at_300_K": 1.0, "coefficient_at_300_K_cm³_per_s": 1.5e-06, "cross_section_cm²": {"150 K": 1.7e-13, "450 K": 6.7e-14}, "its_activation_energy_near_300_K_eV": -0.02}}, "agreement_between_methods": {"the_level_lies": {"in the gap's lower half": "HSE06, DD-r²SCAN and HISS", "outside the gap": "r²SCAN"}, "the_lower_barrier_on_the_curves_is": {"the hole's": "HSE06, DD-r²SCAN and r²SCAN"}, "the_electron's_capture_is": {"inverted": "HSE06, DD-r²SCAN, HISS and r²SCAN"}, "the_hole's_capture_is": {"not inverted": "HSE06 and r²SCAN", "inverted": "DD-r²SCAN and HISS"}, "range_of_λ_among_the_hybrids_as_percent_of_its_mean": 64}, "atoms_in_HSE06": {"orbital_that_takes_the_carrier": "By Löwdin's projections at x = 0.5 and one k-point, which can make like atoms differ, it has 31% on As3 (mostly p) and 12% on As2 (mostly p), and 20% on the half of the atoms that is furthest from the defect.", "bonds_and_near_distances_that_change_most_Å_from_+1_to_0": ["As1–As3 3.635 → 3.498", "As3–As2 3.608 → 3.520", "Ga5–As3 2.455 → 2.417", "Ga4–As2 2.453 → 2.416", "Ga5–As4 2.480 → 2.512", "As1–As2 3.529 → 3.497", "Ga6–As5 2.483 → 2.514", "As6–Ga5 2.440 → 2.470", "As7–Ga6 2.441 → 2.470"], "shortest_distances_between_a_vacancy's_neighbours_Å": ["As–As 3.53 → 3.50 (4.01 in the perfect crystal)", "As–As 3.61 → 3.52 (4.01 in the perfect crystal)", "As–As 3.64 → 3.50 (4.01 in the perfect crystal)", "Ga–Ga 4.86 → 4.89 (4.01 in the perfect crystal)", "Ga–Ga 4.88 → 4.89 (4.01 in the perfect crystal)", "Ga–Ga 4.91 → 4.89 (4.01 in the perfect crystal)"], "columns": "atom | place at x = 0, in Å from the defect's middle | move to x = 1, in Å | moments at x = 0 and 1, in μB | Bader charges likewise", "nearest_atoms": ["As1 | -1.91 1.96 -0.52 | -0.03 -0.03 -0.01 | 0.03 0.00 | -0.66 -0.63", "As2 | -1.90 -0.52 1.99 | -0.04 -0.03 -0.06 | 0.09 0.00 | -0.64 -0.63", "As3 | 0.62 2.07 2.09 | -0.07 -0.12 -0.16 | 0.42 0.00 | -0.58 -0.64", "Ga1 | -1.03 -2.41 -2.42 | -0.02 0.00 0.01 | 0.00 0.00 | 0.76 0.75", "Ga2 | 2.40 1.04 -2.44 | 0.01 0.02 0.03 | 0.00 0.00 | 0.76 0.75", "Ga3 | 2.41 -2.43 1.04 | 0.01 0.02 0.01 | 0.00 0.00 | 0.76 0.76", "Ga4 | -3.47 -1.98 0.81 | -0.04 -0.03 0.03 | 0.03 0.00 | 0.79 0.78", "Ga5 | 2.02 3.54 0.72 | -0.01 -0.01 0.12 | 0.03 0.00 | 0.80 0.78", "Ga6 | 2.04 0.73 3.56 | -0.03 0.11 -0.04 | 0.03 0.00 | 0.80 0.78", "Ga7 | -0.74 3.52 3.53 | 0.11 -0.07 -0.07 | 0.02 0.00 | 0.80 0.79", "As4 | 3.55 2.16 -0.66 | 0.00 0.03 0.03 | 0.00 0.00 | -0.80 -0.80", "As5 | 3.56 -0.66 2.17 | -0.01 0.03 0.02 | 0.00 0.00 | -0.81 -0.80", "As6 | 0.68 4.96 -0.73 | 0.03 -0.02 0.03 | 0.00 0.00 | -0.81 -0.82", "As7 | 0.69 -0.73 4.98 | 0.01 0.03 -0.04 | 0.00 0.00 | -0.81 -0.82"]}, "curves_in_HSE06": {"columns": "x | Q in u½Å | the cell's energy in eV above its own minimum, of v_As–v_Ga(+1) | of v_As–v_Ga(0). Brackets mark a point that the curve leaves out, as one charge's electrons are changing their state there or before it, and a dash one that wasn't obtained.", "points": ["-3.75 | -12.27 | 2.584 | –", "-2.77 | -9.05 | 1.395 | (2.722)", "-1.87 | -6.12 | 0.618 | 1.699", "-1.04 | -3.40 | 0.178 | 0.883", "0.00 | 0.00 | 0.000 | 0.215", "0.25 | 0.82 | 0.008 | 0.121", "0.50 | 1.63 | 0.031 | 0.054", "0.75 | 2.45 | 0.065 | 0.013", "1.00 | 3.27 | (0.108) | 0.000", "1.81 | 5.90 | (0.326) | 0.140", "2.67 | 8.73 | (0.805) | 0.600", "3.55 | 11.61 | – | 1.396", "4.49 | 14.68 | – | 2.579"]}, "host_crystal": {"primitive_cell_Å": ["2.8340 -2.8341 0.0000", "-2.8340 0.0000 -2.8340", "2.8340 2.8341 0.0000"], "supercell_matrix": [[3, 6, 3], [3, 0, 3], [3, 0, -3]], "nearest_image_Å": 17, "means_over_directions_in_r²SCAN": {"optical_permittivity": 11.67, "static_permittivity": 13.6, "mean_longitudinal_optical_phonon_meV": 36}, "masses_of_one_band_and_valley_in_HSE06": {"electron": {"density_of_states": 0.061, "harmonic_mean": 0.061}, "hole": {"density_of_states": 0.58, "harmonic_mean": 0.13}}}, "notes_on_the_results": {"notes_with_values_in_HSE06_unless_they_name_another_method": ["This v_As–v_Ga(+1) lies 0.03 eV above the lowest that was found at that charge, though at one k-point that may only reflect how it's turned. The level between the two charges' lowest states is at 0.13 eV from the valence band's edge.", "In HISS the range of the electron's barrier includes an extension from a point at which two orbitals seem to mix, which tends to be too high.", "In r²SCAN the level lies outside the gap, so one of the two charges would give up its carrier to a band.", "In r²SCAN part of the carrier's orbital lies far from the defect's middle, so its values may depend on the cell's size.", "In this host bonds that should be equal can come out slightly unequal. "]}, "run_times": ["HSE06 relaxation and search for lower electronic states in our DFT code, 3 runs (214 atoms): 29 to 50 s each on one H100.", "HSE06 in our DFT code: both charges' relaxations, the points of both curves, and the searches for lower electronic states (214 atoms): 222 s on one H100.", "HSE06 relaxation of the perfect supercell, and band edges in the primitive cell, in our DFT code (216 atoms): 13 s on one H200.", "HSE06 electron–phonon couplings with the band edges in our DFT code (214 atoms): 175 s on one H100.", "DD-r²SCAN in our DFT code: both charges' relaxations, the points of both curves, and the searches for lower electronic states (214 atoms): 301 s on one H100.", "DD-r²SCAN relaxation of the perfect supercell, and band edges in the primitive cell, in our DFT code (216 atoms): 17 s on one H100.", "HISS in our DFT code: both charges' relaxations, the points of both curves, and the searches for lower electronic states (214 atoms): 297 s on one H100.", "HISS relaxation of the perfect supercell, and band edges in the primitive cell, in our DFT code (216 atoms): 24 s on one H100.", "r²SCAN in our DFT code: both charges' relaxations, the points of both curves, and the searches for lower electronic states (214 atoms): 1,805 s on 32 vCPUs (AMD EPYC 9755).", "r²SCAN relaxation of the perfect supercell, and band edges in the primitive cell, in our DFT code (216 atoms): 34 s on 32 vCPUs (AMD EPYC)."]}